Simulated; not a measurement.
{"formula": "AuSbSe", "space_group": "Cm", "property": "relaxed structure and formation energy", "method": {"name": "r²SCAN+rVV10", "program": "dft"}, "notes": ["A learned potential took the relaxation's first steps, and DFT finished it. No distortion of lower symmetry was looked for, except any that an order of spins or orbitals brings, so the crystal may be unstable against one.", "The values with spin–orbit coupling rest on a further run, with no atom moved. All the others leave it out.", "The hull is built from a list of measured and predicted phases of these elements, in the same method. Most of those were relaxed by a learned potential and then loosely by DFT, which in a few left the potential's cell as it was.", "In our tests the cohesive energies of 22 transition metals missed by 0.4 eV per atom on average, and a compound carries its elements' errors in proportion.", "The states at the Fermi level are averaged over about 0.1 eV.", "The formation energy is relative to fcc Au, rhombohedral Sb and trigonal Se."], "structure": {"cell": {"a": 7.718, "b": 3.954, "c": 4.793, "beta": 91.77}, "sites": [["Au", "2a", 0, 0, 0], ["Sb", "2a", 0.3626, 0, 0.3007], ["Se", "2a", 0.6118, 0, 0.6946]], "relaxed_in": "r²SCAN+rVV10", "before_relaxation": {"source": "a calculated one from the Alexandria database", "space_group": "Cm", "cell": {"a": 7.787, "b": 4.036, "c": 4.83, "beta": 90.35}, "sites": [["Au", "2a", 0, 0, 0], ["Sb", "2a", 0.3615, 0, 0.305], ["Se", "2a", 0.612, 0, 0.6909]]}}, "values": {"formation_energy_eV_per_atom": -0.132, "energy_above_hull_meV_per_atom": 38, "cohesive_energy_eV_per_atom": 3.24, "band_gap_eV": 0.0, "states_at_fermi_level_per_eV_per_atom": 0.22, "unenhanced_sommerfeld_coefficient_mJ_per_K2_per_mol_of_atoms": 0.52, "density_g_per_cm3": 9.03, "volume_Å3_per_atom": 24.37, "magnetic_order": "none", "formation_energy_with_spin_orbit_eV_per_atom": -0.131, "band_gap_with_spin_orbit_eV": 0.0, "states_at_fermi_level_with_spin_orbit_per_eV_per_atom": 0.22, "dimensions_of_bonding": 3, "is_polar": true, "nearest_neighbours_Å": {"Au–Se": 2.62, "Sb–Se": 2.65}, "neighbours": {"Au": "3 Se (2 at 2.62 and 1 at 3.29 Å) and 3 Sb (2 at 2.68 and 1 at 3.11 Å) [2 more Se at 3.94 Å]", "Sb": "3 Se (1 at 2.65 and 2 at 3.38 Å) and 3 Au (2 at 2.68 and 1 at 3.11 Å) [1 more Se at 3.53 Å]", "Se": "3 Au (2 at 2.62 and 1 at 3.29 Å) and 3 Sb (1 at 2.65 and 2 at 3.38 Å) [SeAu₂Sb trigonal pyramid]"}, "shortest_distances_of_other_pairs_Å": {"Au–Au": 3.95, "Sb–Sb": 3.95}, "lowest_mixture_of_other_formulas": [{"formula": "Sb2Se3", "space_group": "Pnma", "share_of_atoms": 0.556, "formation_energy_eV_per_atom": -0.289, "structure_is_from": "the Materials Project"}, {"formula": "Au", "share_of_atoms": 0.278}, {"formula": "AuSb2", "space_group": "Pa-3", "share_of_atoms": 0.167, "formation_energy_eV_per_atom": -0.055, "structure_is_from": "the Materials Project"}], "energy_above_that_mixture_meV_per_atom": 38}, "notes_on_the_results": {"notes": ["Through its 3 Se, Au shares edges with 3 Sb, and corners with 6 Au (Au–Se–Au 94 to 98°) and 3 Sb. Through its 3 Se, Sb shares edges with 3 Au, and corners with 3 Au and 6 Sb (Sb–Se–Sb 72 to 91°).", "The strongest bonds, judged by their lengths, form a three-dimensional network, which would be layers without the Au–Sb bonds of 3.11 Å or more.", "Another structure of this formula, one built by analogy with a form of AuSbTe, in space group C2/c, lies 37 meV per atom below the crystal. That structure has a formation energy of −0.169 eV per atom and 24.5 Å³ per atom, and is listed with 12 atoms in its primitive cell. On its own mesh of k-points, that structure's gap is 0.2 eV in r²SCAN+rVV10 (a full calculation, which looks between those k-points, may find it up to 1 eV narrower, or closed).", "No lower state came from starting with parallel spins.", "Its electrons could fill whole bands, but these overlap the next by at least 1.27 eV."], "on_the_method": {"known_error": "On compounds with a large volume per atom in our tests, it missed measured formation enthalpies by 0.06 eV per atom and volumes by 1.7% on average. Its competing phases and elements may have used any of our builds. Put on one zero, their energies agreed within 0.13 meV per atom in nine of ten, but about one magnetic run in fifty ended in another state."}}, "run_times": {"relaxation_and_ground_state": ["The learned potential PET-MAD, first guess at the structure, which DFT may not use (3 atoms): 15 s on 4 vCPUs (AMD EPYC).", "r²SCAN+rVV10 single point, 4 runs (3 atoms): from 9 s (120 k-points, spin-polarised) to 16 s (486 k-points, spin-polarised, light settings) on 4 vCPUs (AMD EPYC), summing to 46 s.", "r²SCAN+rVV10 relaxation, 2 runs (3 atoms): 16 s (480 k-points, 10 steps) and 52 s (3,024 k-points, 9 steps) on 16 vCPUs (AMD EPYC).", "r²SCAN+rVV10 single point with band energies (3 atoms, 600 k-points, bands at 828 k-points): 12 s on 16 vCPUs (AMD EPYC).", "r²SCAN+rVV10 single point with density of states (3 atoms, 2,304 k-points): 19 s on 16 vCPUs (AMD EPYC).", "r²SCAN+rVV10+SOC single point with density of states (3 atoms, 2,304 k-points): 59 s on 16 vCPUs (AMD EPYC).", "Together these used 46 vCPU-minutes."]}}